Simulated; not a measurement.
{"formula": "GaN", "space_group": "P6_3mc", "property": "phonon-limited carrier mobility", "of": {"carriers": "holes"}, "method": {"name": "Iterated Boltzmann equation with all phonons and electron–phonon matrix elements in PBEsol at the structure given, dipoles and quadrupoles included, on bands that our own script fitted to HSE06's, with spin–orbit coupling in the bands but not in the permittivities", "program": "ABINIT 10.8.3, and our DFT code for HSE06's bands", "known_error": "It leaves out defects, dopants and two-phonon scattering, and in our tests on ten mobilities it gave 0.7 to 3.2 times the measured value, and typically 1.7 times."}, "notes": ["The conductivity mass is the harmonic mean over three axes.", "Values without an axis are means over directions.", "The acoustic phonons' share is that of the resistivity's mean over directions, on the coarser mesh of wavevectors.", "The remaining notes are on the crystal's structure and ground state.", "The gap in r²SCAN is typically 20 to 30% too narrow, by our tests."], "structure": {"cell": {"a": 3.183, "c": 5.183}, "sites": [["Ga", "2b", "1/3", "2/3", 0], ["N", "2b", "1/3", "2/3", 0.3769]], "relaxed_in": "r²SCAN", "starting_structure": "a calculated one from the Materials Project"}, "values": {"drift_mobility_300K_cm2_per_V_s": 61, "drift_mobility_by_axis_300K_cm2_per_V_s": {"a": 67, "c": 49}, "weighted_mobility_300K_cm2_per_V_s": 180, "diffusion_coefficient_300K_cm2_per_s": 1.6, "momentum_relaxation_time_300K_fs": 53, "acoustic_branches_share_of_resistance_to_nearest_5_percent": 40, "conductivity_mass_300K_in_electron_masses": 1.5, "conductivity_mass_by_axis_300K_in_electron_masses": {"a": 1.4, "c": 1.7}, "density_of_states_mass_of_all_valleys_300K_in_electron_masses": 2.1, "effective_density_of_states_300K_1e19_per_cm3": 7.5, "modelled_seebeck_coefficient_at_1e18_per_cm3_300K_microvolt_per_K": 560, "modelled_highest_power_factor_300K_microwatt_per_cm_K2": 29, "electronic_permittivity": 5.2, "static_permittivity": 9.8, "highest_phonon_energy_meV": 92}, "measured": ["The measured electronic permittivity is 5.11, in the basal plane, at room temperature, by infrared reflectance, on a film (Chen et al., Proceedings of SPIE, 2008)."], "ground_state": {"method": "r²SCAN", "program": "our DFT code", "energy_above_hull_meV_per_atom": 0, "magnetic_order": "none"}, "notes_on_the_results": {"notes": ["The holes lie in one valley at Γ. The band nearest the gap holds 77% of the holes, and the next bands hold the rest.", "The permittivities are PBEsol's, with its gap widened by 1.27 eV, as much as HSE06 widens it between PBEsol's edges. 1/ε∞ − 1/ε₀, together with the polar phonons' energy, sets how strongly those of long wavelength scatter. At shorter wavelengths the scattering keeps more of PBEsol's own screening.", "The Seebeck coefficient and the power factor are from a model with these carriers alone, in which the conductivity is a power of the energy, fitted to the Boltzmann equation's solution. The power factor is the highest within the doping that the model covers, at about 10²⁰ per cm³. The model leaves out scattering by dopants, screening by their carriers, and phonon drag. In our tests on 19 samples of seven crystals, within the doping that it covers, it gave 0.3 to 1.4 times the measured Seebeck coefficients, and typically 0.8 times. It gave 1.2 to 6 times four measured power factors. Whether a crystal with so wide a gap can be doped that far isn't calculated. With a third as many wavevectors the power factor is 21% higher.", "With PBEsol's own bands (conductivity mass 1.7 mₑ) and electronic permittivity (5.9), the mobility would be about the same. With a third as many wavevectors for the carriers, the mobility is 4% higher. That is for the mean. The coarser mesh gives 70 in the basal plane and 51 along c."]}, "run_times": {"this_property": ["ABINIT, PBEsol search for band valleys with its ground state (4 atoms, bands with spin–orbit coupling): 3.5 min on 32 vCPUs (AMD EPYC).", "ABINIT, PBEsol DFPT electron–phonon coupling with its ground state and iterative Boltzmann mobilities (4 atoms, 75-point q-mesh, k-meshes up to 50×50×24 near the band edge, bands with spin–orbit coupling): 28 min on 60 vCPUs (Intel Xeon)."]}}